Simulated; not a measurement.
{"formula": "Na5Pr4Si4O16F", "space_group": "I-4", "property": "point defect", "of": {"defect": "Zr on Pr's site"}, "method": {"name": "HSE06 supercell at one k-point, with the atoms held where r²SCAN left them after a search in PBEsol, and corrected for its size", "program": "VASP 6.6.1, with our DFT code for the band gap and the permittivities, and pydefect 0.10.1 for the correction"}, "notes": ["Charges from +1 to −1 were calculated, in a supercell of 90 atoms whose images lie 11.8 Å apart. There, at one mean-value k-point, away from Γ, VASP relaxed 13 defect structures with PBEsol, and then, with r²SCAN, the best at each charge that the defect held. A relaxation stops, often at its first step in the second functional, once it is predicted to gain under 4 meV more in the first or 8 meV in the second, and that gain is counted. One that runs out of steps may have up to 50 meV left. The size correction (after Kumagai and Oba) uses a static permittivity of 10.5 to 16.8 by axis.", "VASP then ran HSE06 on four of the defect's structures and on the perfect cell, with the atoms held. Those are the states that were stable in r²SCAN or might become so, with any other spin that lay lowest in PBEsol but that neither of the two could hold, and the hybrid hasn't tested any other charge. The valence-band top is the perfect cell's highest level, moved by r²SCAN's step from its k-point to the true top, and the gap of 6.2 eV is HSE06's by our DFT code. The 4f electrons of Pr are held in the core, so any band edge, level or trapping that they would bring is left out.", "Where Zr has a partly filled d or f shell, its levels are less sure, since its structures and spins come from semilocal functionals, and a hybrid too can misplace such a shell.", "Only the nearest neighbours are listed, so longer bonds may be left out.", "The remaining notes are on the crystal's structure and ground state.", "Pr is calculated as trivalent, with its 4f electrons held in the core, so their moment and levels are left out. Its PAW file is pslibrary's, regenerated with an added f projector that was set by agreement with VASP.", "Pr's filled 4f level can really lie above the anions' bands, and narrow the gap greatly.", "The gap in r²SCAN is usually too narrow, unless a real 4f level lies inside it."], "caution": "Some of these results are doubtful; see the notes after them.", "structure": {"cell": {"a": 12.019, "c": 5.495}, "sites": [["Na", "2a", 0, 0, 0], ["Na", "8g", 0.0885, 0.3947, 0.4839], ["Pr", "8g", 0.1177, 0.8155, 0.48], ["Si", "8g", 0.1008, 0.2478, 0.991], ["O", "8g", 0.0371, 0.2183, 0.7378], ["O", "8g", 0.0452, 0.1832, 0.22], ["O", "8g", 0.1052, 0.3825, 0.0333], ["O", "8g", 0.2018, 0.7715, 0.0493], ["F", "2b", 0, 0, 0.5]], "relaxed_in": "r²SCAN", "starting_structure": "a calculated one from the Materials Project"}, "values": {"host_band_gap_eV": 6.24, "stable_charges": [1, 0], "transition_levels": [{"charges": "+1/0", "above_valence_band_eV": 5.21, "below_conduction_band_eV": 1.03}]}, "ground_state": {"method": "r²SCAN", "program": "our DFT code", "energy_above_hull_meV_per_atom": 0, "magnetic_order_without_4f_moments": "none"}, "notes_on_the_results": {"notes": ["As the Fermi level rises through the gap, the defect's charge goes from +1 to 0. (+1/0) lies 5.21 eV above the valence-band top and 1.03 eV below the conduction-band bottom. No negative state was found to be stable in the gap.", "Counting from the valence-band top, the study from r²SCAN's energies, in the same gap, has (+1/0) at 5.31 eV.", "At a charge of +1, it has 7 O at 2.17 to 2.52 Å and 1 F at 2.61 Å, where Pr had 7 O at 2.37 to 2.63 Å and 1 F at 2.63 Å. At a charge of 0, with one unpaired electron and 95% of the atoms' spin on one Zr, it has 7 O at 2.28 to 2.52 Å and 1 F at 2.47 Å, where Pr had 7 O at 2.37 to 2.63 Å and 1 F at 2.63 Å.", "HSE06 often makes so wide a gap too narrow, by a few tenths of an eV or, in the widest, by over 2 eV, so levels may lie further from one edge or both than is given, and one just inside the true gap may be missed."], "on_the_method": {"known_error": "Twenty donors' levels were 0.13 eV from measured ones on average, but the eight deeper than 0.1 eV were 0.3 off and the worst 1.2."}}, "run_times": {"this_property": ["Our DFT code, r²SCAN single point (30 atoms, 24 k-points): 25 s on 4 vCPUs (Intel Xeon).", "Our DFT code, HSE06 single point with band energies (30 atoms, 24 k-points, bands at 1 k-point): 79 s on 16 vCPUs (AMD EPYC).", "Our DFT code, r²SCAN single point with band energies (30 atoms, 81 k-points, bands at 4 k-points): 14 s on 16 vCPUs (Intel Xeon).", "Our DFT code, r²SCAN DFPT Γ-point phonons, permittivity and Born charges with their ground state (30 atoms, 24 k-points): 25 min on 16 vCPUs (Intel Xeon).", "pydefect, finite-size charge corrections, 16 runs: 2 to 3 s each on 4 vCPUs (AMD EPYC), summing to 39 s.", "Its runs, timed or not, include those on the perfect crystal, and the semilocal search for the defect's structures."]}}